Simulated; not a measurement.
{"formula": "Sr2CrNpS6", "space_group": "P2_1/c", "property": "orbital make-up of the electronic states", "method": {"name": "r²SCAN, with Löwdin's projections of the states", "program": "our DFT code", "known_error": "In our tests on 61 crystals, our DFT code and VASP agreed within 0.05 eV on a centre and 1 point on a share nine times in ten, but another choice of orbitals often changes a share by 10 to 60% of itself, and typically moves a centre by 0.1 eV, or by 0.3 for an early metal's d and 0.7 for a metal's p."}, "notes": ["Our DFT code projects the states on free atoms' orbitals, made orthogonal by Löwdin's method, and our own script averages over energy, so counts and shares are approximate.", "A shell's centre is the mean energy of the middle 80% of its filled states, over all its element's atoms, and its marks are the means around their 10% and 90% points. Its count includes its share of the bonds, so a formally empty shell has one too.", "In reality the 5f states of Np are much changed by spin–orbit coupling and by correlation, which are left out, so their figures are only a rough guide.", "The shares of the highest filled and the lowest empty state are means over any states that are degenerate with them. Those within 0.3 eV can differ, since a flatter band nearby can outweigh that state.", "The rest of the states lies in shells that aren't named, such as most elements' outer s, or in no orbital, as between the atoms. Most metals' empty p shells aren't projected on, so their neighbours' counts and shares take in part of that weight.", "The empty d shell of Sr is projected on for the shares, and not for the counts.", "The d shells of Sr and Np are wide enough to take in part of the neighbours' states, so their weight in the filled states can be too high.", "The remaining notes are on the crystal's structure and ground state.", "A partly filled 5f shell has several states in r²SCAN, and a calculation can end in one that is up to 0.1 eV per atom above the lowest, with another gap and another ranking of the magnetic orders.", "The ground state's moments on neptunium are the spins alone, without the orbital moments that spin–orbit coupling brings. The real moments on neptunium, and their order, may be quite different, or they may vanish.", "r²SCAN puts the filled 5f levels of neptunium too high and the empty ones too low, so the real gap may be much wider than r²SCAN's.", "r²SCAN can choose the wrong magnetic order, or give one to a crystal that really has none."], "structure": {"cell": {"a": 6.726, "b": 7.047, "c": 11.696, "beta": 124.19}, "sites": [["Sr", "4e", 0.2239, 0.0733, 0.7465], ["Cr", "2a", 0, 0, 0], ["Np", "2d", 0.5, 0, 0.5], ["S", "4e", 0.1434, 0.2092, 0.4557], ["S", "4e", 0.2471, 0.6926, 0.4543], ["S", "4e", 0.3291, 0.0126, 0.2401]], "relaxed_in": "r²SCAN", "starting_structure": "a calculated one from the Alexandria database"}, "values": {"filled_shells": {"Cr 3d": {"electrons_per_atom": 4.7, "centre_eV": -2.24, "lower_mark_eV": -4.7, "upper_mark_eV": -0.6}, "Np 6d": {"electrons_per_atom": 2.7, "centre_eV": null, "lower_mark_eV": null, "upper_mark_eV": -1.6}, "Np 5f": {"electrons_per_atom": 4.0, "centre_eV": -1.1, "lower_mark_eV": -2.5, "upper_mark_eV": -0.3}, "S 3p": {"electrons_per_atom": 4.8, "centre_eV": -2.18, "lower_mark_eV": -3.8, "upper_mark_eV": -0.7}}, "shares_within_0.3_eV_of_the_valence_band_top_percent": {"Np 5f": 47, "S 3p": 37, "Cr 3d": 10, "Sr 4d": 1, "Np 6d": 1, "the rest": 3}, "shares_within_0.3_eV_of_the_conduction_band_bottom_percent": {"Np 5f": 57, "S 3p": 25, "Cr 3d": 11, "Sr 4d": 2, "Np 6d": 1, "the rest": 5}, "shares_of_the_highest_filled_state_percent": {"Np 5f": 68, "S 3p": 29, "Sr 4d": 1, "the rest": 2}, "shares_of_the_lowest_empty_state_percent": {"Np 5f": 59, "S 3p": 20, "Cr 3d": 13, "Sr 4d": 2, "the rest": 5}, "other_spins_edge_below_the_valence_band_top_eV": 0.53, "other_spins_edge_above_the_conduction_band_bottom_eV": 1.03, "top_and_bottom_have_opposite_spins": false}, "ground_state": {"method": "r²SCAN", "program": "our DFT code", "energy_above_hull_meV_per_atom": 73, "magnetic_order": "ferromagnetic"}, "notes_on_the_results": {"notes": ["Part of Np 6d lies far down, among the s bands, which pull its lower mark down to −12.2 eV, and can pull its centre too, which comes out at −4.60 eV, so neither is given as a value.", "Energies are from the valence-band top, and states are counted down to −12 eV, or −17 for Cr 3d, Np 6d and S 3p. A shell may have gaps between its marks, so its centre is a mean and needn't be a level. Weight in a distant band can pull a mark far out, and the centre too."]}, "run_times": {"this_property": ["Our DFT code, r²SCAN single point with density of states, 2 runs (20 atoms, 60 k-points, 432-point k-mesh for the density of states, spin-polarised): 84 s to 3.5 min each on 16 vCPUs.", "Of these, the runs added for the analysis of the shells (methods run: r²SCAN) used 57 vCPU-minutes.", "Of these, the runs added for the analysis of the band edges (methods run: r²SCAN) used 22 vCPU-minutes.", "A calculation may also rest on runs that weren't added for it."]}}